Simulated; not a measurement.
{"formula": "N2O3", "space_group": "P2_12_12_1", "property": "Bader charges", "method": {"name": "r²SCAN+rVV10, with Bader's analysis of the density", "program": "our DFT code", "known_error": "In our tests on over 100 crystals, our DFT code's and VASP's mean charges of an element differed by 0.01 e in the median, and by about 0.3 e at most, in perchlorates, where our DFT code's match a calculation with all the electrons."}, "notes": ["Sites are numbered by element in the order of the structure's list, and are given only where an element's atoms differ by 0.05 e or more.", "A Bader charge is not an oxidation state: in a salt it's usually smaller, and in an alloy it also counts how the atoms share the space.", "Our own script averages the atoms' charges, and gives any maximum of the density on a bond between two like atoms of a non-metal or metalloid to those atoms."], "caution": "The crystal's structure or ground state is in some doubt; see the notes after the results.", "structure": {"cell": {"a": 5.013, "b": 6.192, "c": 8.493}, "sites": [["N", "4a", 0.0824, 0.006, 0.3464], ["N", "4a", 0.0828, 0.8505, 0.877], ["O", "4a", 0.0236, 0.4066, 0.5022], ["O", "4a", 0.0051, 0.72, 0.7819], ["O", "4a", 0.0646, 0.891, 0.4482]], "relaxed_in": "r²SCAN+rVV10", "starting_structure": "a calculated one from the Materials Project"}, "values": {"mean_charges_e": {"N": 0.66, "O": -0.44}, "charges_of_unlike_sites_e": {"O1": -0.47, "O2": -0.47, "O3": -0.37}, "mean_basin_volumes_Å3": {"N": 9.7, "O": 15.4}}, "ground_state": {"method": "r²SCAN+rVV10", "program": "our DFT code", "energy_above_hull_meV_per_atom": 168, "magnetic_order": "none"}, "notes_on_the_results": {"notes": ["The remaining notes are on the crystal's structure and ground state.", "Learned potentials relaxed some other structures of this formula and put them higher, and DFT didn't calculate them, so one may still be lower.", "In our tests on crystals of molecules, so narrow a gap in r²SCAN+rVV10 was typically 25 to 40% narrower than HSE06's, which may itself be too narrow."]}, "run_times": {"this_property": ["Our DFT code, r²SCAN+rVV10 single point with Bader charges (20 atoms, 160 k-points): 9 s on 16 vCPUs (AMD EPYC)."]}}